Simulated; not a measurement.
{"formula": "NaAlSi3O8", "space_group": "P-1", "property": "elastic stiffness", "method": {"name": "r²SCAN, from the stresses under strains of about 1% with the atoms relaxed, at 0 K", "program": "dft", "known_error": "In our tests of r²SCAN on semiconductors and insulators without moments, the bulk modulus was typically 6% from the measured one (167 crystals), and the shear modulus 4%, mostly too high (57)."}, "notes": ["The constants are the independent ones, in Voigt's notation, with x along a and y in the plane of a and b.", "The first three moduli are a polycrystal's, as Hill's means of Reuss's and Voigt's bounds, and they give the sound speeds and the Debye temperature. The hydrostatic bulk modulus is a single crystal's, in the limit of zero pressure. The minimum conductivity is Cahill's estimate of what vibrations alone would carry in the same solid fully disordered, at high temperature, and isn't the crystal's.", "An elastically stable crystal can still have unstable vibrations.", "The remaining notes are on the crystal's structure and ground state.", "The gap in r²SCAN is typically 20 to 30% too narrow, by our tests."], "structure": {"cell": {"a": 7.174, "b": 7.429, "c": 7.714, "alpha": 115.16, "beta": 107.47, "gamma": 100.48}, "sites": [["Na", "2i", 0.1448, 0.2747, 0.2521], ["Al", "2i", 0.2077, 0.842, 0.1764], ["Si", "2i", 0.237, 0.1823, 0.8252], ["Si", "2i", 0.3123, 0.5807, 0.7996], ["Si", "2i", 0.3595, 0.7965, 0.5599], ["O", "2i", 0.0338, 0.1225, 0.8656], ["O", "2i", 0.1898, 0.7063, 0.9198], ["O", "2i", 0.2245, 0.3288, 0.7176], ["O", "2i", 0.2599, 0.9683, 0.6704], ["O", "2i", 0.2679, 0.7081, 0.3108], ["O", "2i", 0.278, 0.5902, 0.5848], ["O", "2i", 0.3892, 0.1025, 0.3198], ["O", "2i", 0.4376, 0.317, 0.0538]], "relaxed_in": "r²SCAN", "starting_structure": "a measured one from the Crystallography Open Database"}, "values": {"bulk_modulus_GPa": 61.6, "shear_modulus_GPa": 36.8, "young_modulus_GPa": 92.0, "poisson_ratio": 0.25, "elastically_stable": true, "elastic_constants_GPa": {"C11": 180, "C12": 27.9, "C13": 20.7, "C22": 148, "C23": 40.0, "C33": 87.5, "C44": 39.7, "C55": 26.6, "C66": 30.2, "C14": 11.2, "C15": 8.2, "C16": 0.7, "C24": -25.1, "C25": -5.6, "C26": 0.1, "C34": -15.0, "C35": -5.2, "C36": 2.1, "C45": 6.5, "C46": -8.2, "C56": -0.1}, "density_g_per_cm3": 2.63, "hydrostatic_bulk_modulus_GPa": 57.4, "bulk_modulus_bounds_GPa": [57.4, 65.9], "shear_modulus_bounds_GPa": [32.5, 41.1], "universal_anisotropy_index": 1.5, "bulk_over_shear_modulus": 1.68, "young_moduli_along_x_y_z_GPa": [161, 116, 72.7], "linear_compressibilities_along_x_y_z_per_TPa": [3.4, 4.49, 9.53], "longitudinal_sound_speed_km_per_s": 6.49, "transverse_sound_speed_km_per_s": 3.74, "mean_sound_speed_km_per_s": 4.15, "debye_temperature_K": 529, "minimum_lattice_thermal_conductivity_W_per_m_K": 1.4}, "measured": ["The measured bulk modulus is 60 GPa, the Hill average of bounds of 55 and 64 GPa, by surface acoustic waves, on a single crystal (Brown et al., 2006).", "The measured isotropic shear modulus is 36 GPa, the Hill average of bounds of 30 and 41 GPa, by surface acoustic waves, on a single crystal (Brown et al., 2006).", "Crystals usually soften as they warm, so a modulus that is measured at room temperature tends to lie below the true one at 0 K.", "Measured: Poisson's ratio 0.272 (Na-feldspar).", "Measured: Young's modulus 71.3 GPa (Na-feldspar).", "Measured: Young's modulus 75 GPa (albite).", "Measured: bulk modulus 57 GPa (albite, ultrasonic).", "Measured: bulk modulus 55 GPa (low albite, single crystal, high-pressure X-ray diffraction).", "Measured: density 2.6 g/cm³ (albite, specific gravity, average).", "Measured: density 2.605 g/cm³ (albite, from specific gravity).", "Measured: density 2.63 g/cm³ (low albite).", "Measured: longitudinal speed of sound 5.9 km/s (Na-feldspar).", "Measured: longitudinal speed of sound 6.06 km/s (albite).", "Measured: longitudinal speed of sound 6060 m/s (albite, isotropic average, natural mineral).", "Measured: transverse speed of sound 3.75 km/s (albite)."], "ground_state": {"method": "r²SCAN", "program": "dft", "energy_above_hull_meV_per_atom": 0, "magnetic_order": "none"}, "run_times": {"this_property": ["r²SCAN relaxation in a fixed cell for the elastic constants, 13 runs (26 atoms, 4×4×4 k-mesh): from 17 s (3 steps) to 29 s (5 steps) on 16 vCPUs, summing to 5.2 min."]}}